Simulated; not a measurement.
{"formula": "Cs2PaI6", "space_group": "Fm-3m", "property": "altermagnetism and spin splitting", "method": {"name": "r²SCAN+rVV10", "program": "dft", "known_error": "Its classing of a given order agreed with a second analysis for all 137 antiferromagnets in our tests, so it is as sure as the calculated order and structure."}, "notes": ["The values leave out spin–orbit coupling.", "The remaining notes are on the crystal's structure and ground state.", "Few compounds of Pa have been made, so a missing competing phase is likelier than usual.", "A partly filled 5f shell has several states in r²SCAN, and a calculation can end in one that is up to 0.1 eV per atom above the lowest, with another gap and another ranking of the magnetic orders.", "The moments on protactinium are the spins alone, without the orbital moment, which opposes the spin and is usually as large or larger. The real moments on protactinium, and their order, may be quite different, or they may vanish.", "r²SCAN puts the filled 5f levels of protactinium too high and the empty ones too low, so the real gap may be much wider than r²SCAN's, as it was by 1.5 to 2 eV in our tests of three dioxides.", "With spin–orbit coupling a gap in r²SCAN+rVV10 is usually too narrow, so it needn't be nearer the real one than the gap without.", "r²SCAN+rVV10 can choose the wrong magnetic order, or give one to a crystal that really has none."], "caution": "The crystal's structure or ground state is in some doubt; see the notes after the results.", "structure": {"cell": {"a": 11.871}, "sites": [["Cs", "8c", 0.25, 0.25, 0.25], ["Pa", "4a", 0, 0, 0], ["I", "24e", 0.2545, 0, 0]], "relaxed_in": "r²SCAN+rVV10", "starting_structure": "a calculated one from the Open Quantum Materials Database"}, "values": {"is_altermagnet": false, "largest_spin_moment_within_a_sphere_μB": 1.03}, "ground_state": {"method": "r²SCAN+rVV10", "program": "dft", "energy_above_hull_meV_per_atom": 0, "magnetic_order": "antiferromagnetic"}, "notes_on_the_results": {"notes": ["In the calculated order, spins are opposed in 2/3 of the Pa–Pa pairs at 8.39 Å and in none at 11.87 Å. The real crystal's pattern can be another.", "It isn't an altermagnet, since a translation takes one spin's atoms to the other's, which makes the two spins' bands the same at every k-point. None of the orders that were searched is one.", "The remaining notes are on the crystal's structure and ground state.", "The crystal's relaxation began in space group I4/mmm with 9 atoms in the primitive cell, and ended within 0.03 Å of the higher symmetry of space group Fm-3m.", "The spins lie 8.4 Å or more apart and hardly couple, so they would be paramagnetic at all but the lowest temperatures.", "The ground state's band edges weren't searched for again with spin–orbit coupling, so its gap with that may be too wide."]}}